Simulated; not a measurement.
{"formula": "NiTiVS4", "space_group": "Imma", "property": "Bader charges", "method": {"name": "r²SCAN, with Bader's analysis of the density", "program": "our DFT code", "known_error": "In our tests on over 100 crystals, our DFT code's and VASP's mean charges of an element differed by 0.01 e in the median, and by about 0.3 e at most, in perchlorates, where our DFT code's match a calculation with all the electrons."}, "notes": ["A Bader charge is not an oxidation state: in a salt it's usually smaller, and in an alloy it also counts how the atoms share the space.", "Our own script averages the atoms' charges, and gives any maximum of the density on a bond between two like atoms of a non-metal or metalloid to those atoms.", "Electrons between the atoms, as in an electride, count as an atom's unless the density has a maximum there.", "The remaining notes are on the crystal's structure and ground state.", "Without a U, r²SCAN can turn an insulating sulfide or selenide with moments into a metal, as r²SCAN did GaV₄S₈ in our tests, though most such metals had no gap in HSE06 either.", "r²SCAN can give a metal moments that are too large, or that the real one lacks, and can choose the wrong order."], "structure": {"cell": {"a": 6.95, "b": 7.103, "c": 9.694}, "sites": [["Ni", "4e", 0, 0.25, 0.632], ["Ti", "4a", 0, 0, 0], ["V", "4c", 0.25, 0.25, 0.25], ["S", "8h", 0, 0.0139, 0.2516], ["S", "8i", 0.2411, 0.25, -0.0006]], "relaxed_in": "r²SCAN", "starting_structure": "a calculated one from the Alexandria database"}, "values": {"mean_charges_e": {"Ni": 0.66, "Ti": 1.81, "V": 1.51, "S": -0.99}, "mean_basin_volumes_Å3": {"Ni": 12.6, "Ti": 9.1, "V": 9.5, "S": 22.1}}, "ground_state": {"method": "r²SCAN", "program": "our DFT code", "energy_above_hull_meV_per_atom": 11, "magnetic_order": "ferrimagnetic"}, "run_times": {"this_property": ["Our DFT code, r²SCAN single point with Bader charges (14 atoms, 7×7×7 k-mesh, spin-polarised): 39 s on 16 vCPUs (AMD EPYC)."]}}